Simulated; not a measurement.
{"formula": "HoCoO3", "space_group": "Pnma", "property": "the band gap in LAK, TASK, mTASK or HLE17, semilocal stand-ins for a hybrid", "method": {"name": "a meta-GGA made for gaps, starting from the crystal as relaxed in r²SCAN+U (U = 2.3 eV on Co)", "program": "VASP 6.6.1", "settings": {"functional": "LAK"}, "run_in": "LAK", "in_general": "Each meta-GGA is self-consistent on the ground state's structure and magnetic order, without spin–orbit coupling. Against measured gaps, our mean signed errors for s–p semiconductors and for insulators over 4.5 eV were: TASK +0.1 and −0.5 eV, mTASK +0.4 and +0.5, LAK −0.2 and −2.4, HLE17 −0.3 and −1.7, and r²SCAN −0.6 and −2.5. All were low for oxides with empty d shells, and TASK averaged −0.7 in oxides and fluorides. VASP gives the levels, and our own scripts find the band edges. Any check in GPAW calls Libxc through a wrapper of our own for LAK and HLE17, and makes some of its PAW files afresh.", "caveats": ["Our PAW files hold the 4f electrons of Ho in the core, as those of a trivalent ion, so its 4f moments and levels are left out unless a method treats that shell by name."]}, "values": {"band_gap_in_LAK_in_eV": 1.52, "excess_of_the_least_direct_gap_over_the_band_gap_in_LAK_in_eV": 0}, "structure": {"cell": {"a": 5.403, "b": 7.334, "c": 5.105}, "sites": [["Ho", "4c", 0.0714, 0.25, 0.4805], ["Co", "4a", 0, 0, 0], ["O", "4c", 0.4725, 0.25, 0.6], ["O", "8d", 0.1991, 0.5503, 0.6935]], "relaxed_in": "r²SCAN+U (U = 2.3 eV on Co)", "starting_structure": "a measured one from the Crystallography Open Database"}, "notes_on_the_results": {"notes": ["Band gap in LAK, by VASP, on the structure that r²SCAN+U gave: 1.52 eV, direct, at Γ.", "Band gap in r²SCAN+U itself, by our DFT code in the ground state: 1.94 eV, indirect, from the zone-boundary point k = (0.5, 0, 0.5) to Γ. Here k is in the reciprocal axes of the conventional cell."]}, "run_times": {"this_calculation": ["VASP, LAK ground state and band-edge search (20 atoms, 54 k-points): 14 min on 16 vCPUs (AMD EPYC)."]}}